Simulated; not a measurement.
{"formula": "SnTaF7", "space_group": "P2_1/m", "property": "Mössbauer parameters", "of": {"nucleus": "119Sn"}, "method": {"name": "r²SCAN", "program": "dft", "known_error": "In our tests its isomer shifts missed 27 measured ones by 0.12 mm/s on average, and its splittings were typically a quarter off, and too large for tin(II)."}, "notes": ["The parameters are for atoms at rest. Velocities are for the γ ray of 23.87 keV. The splitting has the sign of eQVzz, for the excited level's tabulated quadrupole moment Q of −132 mb (Stone, IAEA, INDC(NDS)-0833, 2021).", "The isomer shift is against CaSnO₃ or SnO₂, from the density at the nucleus by a straight line that is fitted to the measured shifts of 27 sites. How well it ranks similar crystals hasn't been tested.", "Spin–orbit coupling is left out, which can move the gradients at and beside Sn and Ta. In our tests it moved some heavy elements' by next to nothing, and Bi's in Bi₂Se₃ by over half.", "The remaining notes are on the crystal's structure and ground state.", "The gap of a halide in r²SCAN is typically 25 to 35% too narrow, by our tests.", "With spin–orbit coupling a gap in r²SCAN is usually too narrow, so it needn't be nearer the real one than the gap without."], "caution": "The crystal's structure or ground state is in some doubt; see the notes after the results.", "values": {"sites": {"Sn": {"isomer_shift_mm_per_s": 4.33, "quadrupole_splitting_mm_per_s": 0.89, "Vzz_1e21_V_per_m2": -10.5, "asymmetry": 0.42, "Vzz_axis": "along a"}}}, "structure": {"cell": {"a": 5.009, "b": 7.32, "c": 6.743, "beta": 92.66}, "sites": [["Sn", "2e", -0.0715, 0.25, 0.323], ["Ta", "2e", 0.4555, 0.25, 0.7972], ["F", "2e", 0.1607, 0.25, 0.9637], ["F", "2e", 0.5815, 0.25, 0.5115], ["F", "2e", 0.6205, 0.25, 0.0806], ["F", "4f", 0.2096, 0.0693, 0.6578], ["F", "4f", 0.3179, 0.545, 0.1981]], "relaxed_in": "r²SCAN", "starting_structure": "a calculated one from the Open Quantum Materials Database"}, "ground_state": {"method": "r²SCAN", "program": "dft", "energy_above_hull_meV_per_atom": 0, "magnetic_order": "none"}, "notes_on_the_results": {"notes": ["By Löwdin's projections, Sn's valence shell holds 1.89 s and 0.88 p electrons, of which the p orbital along the axis of Vzz holds 0.35 electrons, and the two across it 0.27 each on average. These counts move charge from anions to cations, so they compare only between sites with like neighbours, and to about 0.03 electron. In our tests an imbalance of under 0.2 electron followed the gradient poorly. In a few test crystals an s electron was worth about +3.6 mm/s of shift, and a p electron −0.4.", "The remaining notes are on the crystal's structure and ground state.", "The crystal's relaxation moved far from the starting structure."]}, "run_times": {"this_property": ["r²SCAN single point with electric field gradients (18 atoms, 168 k-points): 9 s on 16 vCPUs (AMD EPYC).", "r²SCAN single point (18 atoms, 168 k-points): 12 s on 16 vCPUs (AMD EPYC).", "Together these used 5.6 vCPU-minutes."]}}